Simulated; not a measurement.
{"material": "amorphous C₄₁Si₃₉N₁₃O₇ at 2.547 g/cm³", "nominal_atomic_percent": {"C": 41.0, "N": 13.0, "O": 7.0, "Si": 39.0}, "how_its_cells_were_made": "Learned potentials (NEPs) cooled 6 melts of about 100 atoms (starting temperature 3900 to 4600 K) at 8.6 to 40 K/ps, at the stated density. Of several coolings of each, the amorphous one of lowest energy was annealed by the learned potential PET-MAD. The amorphous ones were 6 from NEP89. VASP, in r²SCAN+rVV10 without spin, then relaxed each glass's atoms at 0 K. Springs hindered gas molecules from forming while it was hot, and O from bonding to C or H. The density is an input. So fast a quench leaves far more dangling bonds than a real film has, and the composition may really crystallise or unmix.", "cell": "Number 4 of 6. One cell's values scatter about the glass's.", "atoms_in_the_cell": {"C": 42, "N": 14, "O": 7, "Si": 40}, "structure": {"method": "A learned potential's quench, last relaxed in r²SCAN+rVV10 by our DFT code.", "cubic_cell_side_angstrom": 10.807, "positions_angstrom": {"C": [[0.34, 3.97, 0.49], [3.53, 8.18, 4.63], [2.25, 8.12, 2.57], [5.6, 3.48, 5.04], [0.14, 8.71, 9.39], [7.53, 10.04, 8.95], [0.98, 10.35, 7.4], [3.46, 7.87, 3.15], [4.69, 4.56, 0.13], [2.22, 6.05, 6.6], [4.71, 7.43, 2.47], [6.73, 0.24, 4.28], [5.45, 4.72, 4.4], [5.91, 9.89, 3.87], [10.35, 10.55, 6.76], [6.56, 8.21, 1.1], [8.9, 8.91, 1.76], [2.4, 5.42, 9.39], [0.35, 0.09, 0.82], [2.35, 6.77, 9.58], [7.69, 9.15, 1.09], [0.07, 0.27, 5.13], [7.95, 10.77, 4.86], [0.2, 0.83, 10.47], [2.35, 8.14, 5.34], [9.65, 9.16, 6.91], [4.28, 1.0, 5.21], [2.97, 0.75, 4.93], [1.94, 4.41, 4.63], [1.75, 3.43, 3.84], [2.19, 7.6, 6.77], [0.51, 10.37, 3.79], [1.41, 2.44, 3.01], [3.61, 4.04, 0.64], [5.81, 5.12, 10.56], [5.29, 6.18, 2.39], [5.53, 9.86, 2.57], [2.06, 5.32, 5.53], [5.02, 4.91, 3.06], [7.01, 4.67, 7.63], [5.52, 8.53, 1.92], [9.53, 1.06, 7.12]], "N": [[5.63, 9.62, 6.6], [6.39, 1.62, 7.18], [7.78, 1.24, 0.47], [5.23, 0.12, 10.78], [4.12, 3.5, 7.63], [3.0, 0.11, 1.91], [2.25, 2.5, 9.67], [3.92, 0.72, 8.12], [2.52, 10.17, 10.02], [4.63, 8.89, 8.94], [1.93, 8.34, 1.2], [4.96, 1.94, 2.49], [1.52, 2.22, 7.09], [4.53, 6.34, 7.92]], "O": [[8.52, 7.37, 9.22], [10.6, 7.61, 3.75], [9.1, 6.21, 6.05], [7.83, 2.54, 2.89], [9.95, 4.0, 3.17], [8.18, 4.11, 5.13], [9.9, 3.91, 7.14]], "Si": [[8.61, 4.72, 6.58], [4.69, 0.43, 1.62], [2.01, 10.02, 0.83], [6.17, 8.84, 8.09], [0.99, 10.42, 9.25], [5.78, 3.3, 6.9], [8.47, 9.08, 5.49], [10.49, 5.82, 0.74], [8.85, 3.15, 4.04], [3.52, 7.67, 8.38], [10.45, 2.6, 10.01], [2.96, 2.25, 8.19], [4.1, 10.45, 9.49], [0.64, 8.51, 7.5], [5.58, 1.81, 4.15], [10.71, 3.02, 2.03], [2.07, 0.73, 3.28], [8.57, 6.13, 10.34], [10.02, 10.46, 2.26], [6.17, 6.42, 7.39], [5.06, 0.5, 6.82], [8.76, 1.57, 1.86], [9.31, 1.22, 5.24], [5.3, 8.63, 5.15], [7.21, 4.45, 9.51], [3.4, 5.06, 7.85], [9.46, 7.2, 2.6], [2.03, 3.94, 10.48], [10.69, 2.53, 7.69], [9.12, 8.85, 8.79], [1.58, 0.75, 6.16], [1.11, 8.55, 3.96], [6.08, 6.42, 5.12], [8.14, 2.36, 9.95], [4.41, 3.51, 2.14], [1.06, 7.52, 10.68], [6.6, 6.35, 0.94], [7.83, 1.0, 8.06], [8.27, 6.86, 4.72], [7.02, 10.57, 10.76]]}}, "density": {"method": "It's an input.", "g_per_cm3": 2.55}, "pressure": {"method": "The static pressure at that density, in r²SCAN+rVV10 by our DFT code.", "known_error": "It was within 1.5 GPa of VASP's in 19 films. It depends on the quench, and isn't a prediction of a deposited film's stress.", "gpa": -3.3}, "thermal_conductivity": {"method": "Calculated by the harmonic theory of Allen and Feldman, in r²SCAN+rVV10 without spin, by our plane-wave PAW DFT code. That relaxed the cell's atoms again at its volume, to 0.003 eV/Å, and found its force constants by perturbation theory, at 500 eV and the k-point (¼, ¼, ¼). They were interpolated to 4×4×4 wavevectors. The long-ranged forces of the Born charges are left out in this cell, where the filled and empty levels at that k-point, which may be a defect's, lie within 0.5 eV, and the levels there are smeared by 0.05 eV. A mode's diffusivity sums its couplings to the others by the heat flux, and we gave that sum's delta function a Gaussian's standard deviation of 1.7 meV, which is four spacings of the lower half of the modes. The modes have Bose–Einstein statistics, and the structure is frozen at every temperature. Anharmonicity, the long free paths of sound waves, any electrons' heat and a film's interfaces are left out.", "known_error": "It failed its check, and can read far too low. For 17 films of silicon nitride, silicon and carbon at room temperature, it gave a median 0.7 of the measured value, and 0.4 to 1.0 for eight in ten. It told them apart no better than one constant does. Hydrogenated silicon came out at a third of the measured value, and a bulk diamond-like carbon at under a tenth. Three carbon films read 0.8 to 1.5 at room temperature, and 0.4 to 0.9 at 100 K.", "cautions": ["Some of these results are doubtful; see the notes after them."], "at_300_k_w_per_m_k": 1.07, "along_x_y_and_z_at_300_k_w_per_m_k": [0.992, 1.09, 1.13], "by_temperature_w_per_m_k": {"100 K": 0.456, "150 K": 0.701, "200 K": 0.873, "250 K": 0.99, "300 K": 1.07, "400 K": 1.17, "500 K": 1.22, "600 K": 1.26}, "notes_on_the_results": {"cautions": ["In this cell, halving or doubling the Gaussian changes the value at 100 K by 17%."]}}, "run_times": ["r²SCAN+rVV10 relaxation, perturbation theory and Allen–Feldman sums in our DFT code (103 atoms): 534 s on 16 vCPUs (AMD EPYC)."]}